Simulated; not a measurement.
{"formula": "LaYMg2Ag4", "space_group": "R-3m", "property": "plasma frequency and Fermi velocity", "method": {"name": "r²SCAN", "program": "The DFT code and BoltzTraP2 26.3.1", "known_error": "In our tests on 28 metals, its plasma frequencies missed the measured ones by 13% in the median and were mostly too high, most of all in the magnets Fe and FeSn, at 1.7 and 2.6 times the measured."}, "notes": ["BoltzTraP2 interpolated the bands from 6944 irreducible k-points. The sums over the Fermi surface are at 300 K, without spin–orbit coupling. The plasma frequency is Drude's, unscreened. All electrons are taken to have one mean free path λ, which isn't calculated. Correlations that make electrons heavier are left out."], "values": {"plasma_frequency_eV": 4.54, "rms_fermi_velocity_1e5_m_per_s": 4.82, "resistivity_times_mean_free_path_1e-16_ohm_m2": 12.6, "lowest_plasma_frequency_eV": 3.81, "highest_plasma_frequency_eV": 4.87, "resistivity_times_mean_free_path_along_best_axis_1e-16_ohm_m2": 11.4, "resistivity_times_mean_free_path_along_worst_axis_1e-16_ohm_m2": 16.2}, "structure": {"cell": {"a": 4.859, "c": 26.501}, "sites": [["La", "3a", 0, 0, 0], ["Y", "3b", 0, 0, 0.5], ["Mg", "6c", 0, 0, 0.2443], ["Ag", "6c", 0, 0, 0.1199], ["Ag", "6c", 0, 0, 0.39]], "relaxed_in": "r²SCAN", "starting_structure": "a calculated one from the Alexandria database"}, "ground_state": {"method": "r²SCAN", "program": "dft", "energy_above_hull_meV_per_atom": 16, "magnetic_order": "none"}, "notes_on_the_results": {"notes": ["The plasma frequency is 4.87 eV in the ab plane and 3.81 along c, with a root mean square of 4.54. On their own k-mesh, these sums have 0.77 states per eV and atom at the Fermi level.", "The resistivity times λ is 11.4 × 10⁻¹⁶ Ω m² in the ab plane and 16.2 along c, with a harmonic mean of 12.6."]}, "run_times": {"this_property": ["r²SCAN single point with band energies (8 atoms, 256 k-points, bands at 50 k-points): 12 s on 4 vCPUs (AMD EPYC).", "r²SCAN single point with band energies, 16 runs (8 atoms, 256 k-points): from 10 s (bands at 319 k-points) to 25 s (bands at 1,159 k-points) on 16 vCPUs (AMD EPYC), summing to 4.9 min.", "BoltzTraP2, band interpolation and Boltzmann transport, 5 runs (8 atoms, 5 bands): from 4 s (50 irreducible k-points) to 33 s (2,317 irreducible k-points) on 4 vCPUs (AMD EPYC), summing to 55 s.", "BoltzTraP2, band interpolation and Boltzmann transport (8 atoms, 5 bands, 6,944 irreducible k-points): 4.6 min on 32 vCPUs (Intel Xeon).", "Together these used 3.8 vCPU-hours."]}}